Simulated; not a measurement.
{"reaction": "[SbBr3]2 → 2 SbBr3", "what": "Splitting the dimer of antimony tribromide, in the gas", "about": "Each species is calculated as one uncharged molecule in vacuum, in its lowest form found, whatever its form in a real solid, liquid or vapour. Molecules are chosen to fill series, and some have never been made.", "series": ["Splitting the dimer of MBr3, in the gas", "Splitting the dimer of SbZ3, in the gas"], "method": {"program": "The DFT code, in Gaussian basis sets, with all electrons and scalar relativity (X2C).", "structures": "Shapes, conformers and spins were searched with the learned potential OrbMol-v2. The lowest few of each spin were then relaxed in PBE0-D3(BJ), which also gave the harmonic vibrations. That used x2c-TZVPPall on C and H, and the energies' basis on other atoms.", "energies": "Single points on those structures, each with a search for lower electronic states, in x2c-TZVPPall (quadruple zeta from K on) with added diffuse functions, and with no counterpoise correction. Open shells are unrestricted, and so is a singlet where that lowers it. Each species has the spin that is lowest in ωB97M-V, which is the main method. ωB97M(2) is a double hybrid.", "CCSD(T)": "On restricted Hartree–Fock orbitals, in x2c-TZVPPall, plus MP2's change on going to x2c-QZVPPall with added diffuse functions. Hf to Hg instead have cc-pwCVTZ-PP and cc-pwCVQZ-PP, with core potentials. The valence is correlated, with any shells just under it, and the rest is frozen. It isn't extrapolated to a complete basis.", "thermal_terms": "An ideal gas at 1 bar, of rigid rotors with PBE0-D3(BJ)'s unscaled harmonic vibrations. The entropy of modes under about 100 cm⁻¹ is damped by Grimme's formula. Only one conformer counts, so entropies and free energies of floppy molecules are rough. All the methods share these terms, and the spin–orbit shift.", "charges_and_bond_orders": "Intrinsic charges and spin populations come from the DFT code's own form of intrinsic atomic orbitals, and bond orders are Wiberg–Mayer indices in similar orbitals.", "spin_orbit_coupling": "Its shift is that of self-consistent two-component PBE0, in a triple-zeta basis with spin–orbit core potentials on heavy atoms. A light degenerate radical has its first-order lowering instead, and a free F, Cl or Br atom has its hydride's shift plus that lowering (an atom's from the DFT code's built-in PBE atom)."}, "check_against_measurements": "This reaction counts as unchecked, as the check had too few cases like it. On 20 measured enthalpies of splitting dimers (halides of Li, Na, K, Al, Ga, In, Sn and Fe, and Al2Me6), ωB97M-V is off by a mean of 5 kJ/mol (3.1%), and passes the marks that were set beforehand.", "check_of_the_search": "Of 139 random reactions that were searched again, with 2.5 times the effort and other random starts, 0 of 263 species and 2 of 32 saddles came out over 4 kJ/mol lower. The largest fall in a barrier was 41 kJ/mol (13%). The reaction enthalpies moved by a mean of 0.1 kJ/mol (0.04%). That leaves out 1 whose repeat hadn't ended.", "products_less_reactants": {"enthalpy_at_298_K_kJ_per_mol": {"ωB97M-V": 28.2, "PBE0-D3(BJ)": 31.1, "r²SCAN-D4": 23.1, "ωB97M(2)": 28.0, "CCSD(T)": 29.2}, "agreement": "The 5 values agree on its sign. They span 8 kJ/mol, or 28% of ωB97M-V's.", "its_parts_kJ_per_mol": {"ωB97M-V electronic energy": 33.4, "spin–orbit shift": -0.3, "PBE0-D3(BJ) zero-point energy": -1.0, "heating to 298 K": -3.9}, "PBE0-D3(BJ)_entropy_at_298_K_J_per_mol_K": 159, "ωB97M-V_Gibbs_energy_at_1_bar_kJ_per_mol": {"298 K": -19, "500 K": -57, "700 K": -94}, "D3(BJ)_dispersion's_part_of_PBE0's_value_kJ_per_mol": 22.6}, "ceilings_on_the_rate": {"method": "A rough ceiling, as no path was searched: the equilibrium constant, times the rate at which the two products would rejoin if every collision of hard spheres 5 Å across did so, and at most kT/h. A barrier to rejoining, a change of spin or the need to line up makes the real rate lower, perhaps by powers of ten. It's the forward rate alone, in the high-pressure limit, so a small molecule at a reactor's pressure can be far slower, and a surface far faster. The rates aren't checked against measurements, and an error of 10 kJ/mol changes one 8-fold at 300 °C. The methods share their entropies, whose error can be tenfold too, and isn't in the spread.", "200 °C": "In every method it's at the cap that kT/h sets, 10^13.0 per s, so the energies don't limit it.", "300 °C": "In every method it's at the cap that kT/h sets, 10^13.1 per s, so the energies don't limit it.", "400 °C": "In every method it's at the cap that kT/h sets, 10^13.1 per s, so the energies don't limit it."}, "species": [{"species": "[SbBr3]2", "name": "antimony tribromide dimer", "formula": "Br6Sb2", "spin": "singlet", "starts_relaxed": {"by the learned potential": 48, "by DFT, until clearly higher": 5}, "in_PBE0-D3(BJ)": {"bonds_to_the_centre": [{"ligand": "Br", "count": 4, "distances_Å": {"Sb–Br": 2.509}, "bond_order": 0.89, "relaxed_force_constant_N_per_m": 162, "ligand's_intrinsic_charge_e": -0.29}, {"ligand": "Br", "count": 1, "distances_Å": {"Sb–Br": 2.533}, "bond_order": 0.83, "relaxed_force_constant_N_per_m": 148, "ligand's_intrinsic_charge_e": -0.3}, {"ligand": "Br", "count": 1, "distances_Å": {"Sb–Br": 2.494}, "bond_order": 0.91, "relaxed_force_constant_N_per_m": 176, "ligand's_intrinsic_charge_e": -0.29}], "angles_degrees": {"Br–Sb–Br": [97]}, "distance_between_the_centres_Å": 4.228, "bond_order_between_the_centres": 0.0, "centre's_charge_e": {"intrinsic": 0.88, "Bader": 1.39}, "dipole_moment_D": 1.38, "highest_filled_level_eV": -8.06, "orbital_gap_eV": 5.53, "zero_point_energy_kJ_per_mol": 13.1, "entropy_at_298_K_J_per_mol_K": 576, "strongest_harmonic_infrared_bands_[cm⁻¹,km/mol]": [[102, 7], [234, 76], [247, 111], [255, 43]], "atoms_Å": "Sb 0.000 0.000 0.000; Br -1.709 -1.356 1.239; Br 0.081 -1.421 -2.076; Br 2.024 -0.973 1.102; Sb -3.448 -1.212 -2.125; Br -2.823 1.187 -1.609; Br -3.215 -1.074 -4.604; Br -5.924 -0.885 -1.992"}}, {"species": "SbBr3", "name": "antimony tribromide", "formula": "Br3Sb", "spin": "singlet", "starts_relaxed": {"by the learned potential": 16, "by DFT, until clearly higher": 3}, "in_PBE0-D3(BJ)": {"bonds_to_the_centre": [{"ligand": "Br", "count": 3, "distances_Å": {"Sb–Br": 2.493}, "bond_order": 0.91, "relaxed_force_constant_N_per_m": 179, "ligand's_intrinsic_charge_e": -0.29}], "angles_degrees": {"Br–Sb–Br": [98]}, "centre's_charge_e": {"intrinsic": 0.87, "Bader": 1.36}, "dipole_moment_D": 2.07, "highest_filled_level_eV": -8.09, "orbital_gap_eV": 5.92, "zero_point_energy_kJ_per_mol": 6.1, "entropy_at_298_K_J_per_mol_K": 368, "strongest_harmonic_infrared_bands_[cm⁻¹,km/mol]": [[251, 91], [259, 9]], "atoms_Å": "Sb 0.000 0.000 0.000; Br 2.048 -1.211 -0.745; Br 1.031 2.230 0.425; Br -0.075 -0.822 2.353"}}], "notes_on_the_results": {"remarks": ["The lowest dimer found is a loose pair, with no bonded bridge."]}, "run_times": ["search over shapes, conformers and spins, with the learned potential OrbMol-v2, 2 runs (4 to 8 atoms): 20 to 94 s each on 4 vCPUs (AMD EPYC).", "PBE0-D3(BJ) relaxations and vibrations, in the DFT code (8 atoms): 2,041 s on 8 vCPUs (AMD EPYC).", "single points in four functionals, with PBE0's charges and bond orders, in the DFT code (8 atoms): 222 s on 8 vCPUs (AMD EPYC).", "PBE0-D3(BJ) relaxations and vibrations, in the DFT code (4 atoms): 466 s on 4 vCPUs (AMD EPYC).", "single points in four functionals, with PBE0's charges and bond orders, in the DFT code (4 atoms): 93 s on 4 vCPUs (AMD EPYC).", "PBE0 single points without and with spin–orbit coupling, in the DFT code (8 atoms): 33 s on 8 vCPUs (AMD EPYC).", "CCSD(T) in a triple-zeta basis, and MP2 in a quadruple-zeta one, in the DFT code (8 atoms): 26 s on one H200.", "PBE0 single points without and with spin–orbit coupling, in the DFT code (4 atoms): 13 s on 4 vCPUs (AMD EPYC).", "CCSD(T) in a triple-zeta basis, and MP2 in a quadruple-zeta one, in the DFT code (4 atoms): 28 s on 16 vCPUs (AMD EPYC)."]}